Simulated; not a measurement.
{"formula": "RbBS3", "space_group": "P2_1/c", "property": "point defect", "of": {"defect": "N on S's site", "site": ["S", "4e", 0.0557, 0.6962, 0.8731]}, "method": {"name": "HSE06 supercell at one k-point, with the atoms held where r²SCAN left them after a search in PBEsol, and corrected for its size", "program": "VASP 6.6.1, with our DFT code for the band gap and the permittivities, and pydefect 0.10.1 for the correction"}, "notes": ["Charges from +1 to −1 were calculated, in a supercell of 60 atoms whose images lie 10.3 Å apart. There, at one mean-value k-point, away from Γ, VASP relaxed twelve defect structures with PBEsol, and then, with r²SCAN, the best at each charge that the defect held. A relaxation stops, often at its first step in the second functional, once it is predicted to gain under 4 meV more in the first or 8 meV in the second, and that gain is counted. One that runs out of steps may have up to 50 meV left. The size correction (after Kumagai and Oba) uses a static permittivity of 5.9 to 9.0 by axis. Of three sites it is on the one that is lowest at a charge of −1, by 0.30 and 0.41 eV in PBEsol. Its other charges were started only there, and on another site its levels may differ.", "Only the nearest neighbours are listed, so longer bonds may be left out.", "The remaining notes are on the crystal's structure and ground state.", "The gap in r²SCAN is typically 20 to 30% too narrow, by our tests."], "caution": "Some of these results are doubtful; see the notes after them.", "values": {"host_band_gap_eV": 3.47, "stable_charges": [1, 0, -1], "transition_levels": [{"charges": "+1/0", "above_valence_band_eV": 0.72, "below_conduction_band_eV": 2.75}, {"charges": "0/-1", "above_valence_band_eV": 1.35, "below_conduction_band_eV": 2.12}]}, "structure": {"cell": {"a": 7.128, "b": 11.925, "c": 5.83, "beta": 105.04}, "sites": [["Rb", "4e", 0.2412, 0.0802, 0.2976], ["B", "4e", 0.2084, 0.7317, 0.1839], ["S", "4e", 0.0557, 0.6962, 0.8731], ["S", "4e", 0.31, 0.5972, 0.348], ["S", "4e", 0.4337, 0.6772, 0.6689]], "relaxed_in": "r²SCAN", "starting_structure": "a measured one from the Crystallography Open Database"}, "ground_state": {"method": "r²SCAN", "program": "our DFT code", "energy_above_hull_meV_per_atom": 0, "magnetic_order": "none"}, "notes_on_the_results": {"notes": ["VASP then ran HSE06 on three of the defect's structures and on the perfect cell, with the atoms held. Those are the states that were stable in r²SCAN or might become so, and the hybrid hasn't tested any other charge. The valence-band top is the perfect cell's highest level, moved by r²SCAN's step from its k-point to the true top, and the gap of 3.5 eV is HSE06's by our DFT code.", "As the Fermi level rises through the gap, the defect's charge goes from +1 to 0, then −1. (+1/0) lies 0.72 eV above the valence-band top and 2.75 eV below the conduction-band bottom. (0/−1) lies 1.35 eV above the valence-band top and 2.12 eV below the conduction-band bottom.", "Counting from the valence-band top, the study from r²SCAN's energies, in the same gap, has (+1/0) at 0.47 eV; (0/−1) at 1.35 eV.", "At a charge of −1, it has 2 B at 1.43 Å, where S had 2 B at 1.90 to 1.94 Å, and lies 0.4 Å off the site. At a charge of 0, with one unpaired electron and 60% of the atoms' spin on one N, it has 2 B at 1.46 Å, where S had 2 B at 1.90 to 1.94 Å, and lies 0.5 Å off the site. At a charge of +1, it has 2 B at 1.45 to 1.54 Å, where S had 2 B at 1.90 to 1.94 Å, and lies 1.5 Å off the site.", "HSE06 often makes so wide a gap too narrow, by a few tenths of an eV or, in the widest, by over 2 eV, so levels may lie further from one edge or both than is given, and one just inside the true gap may be missed."], "on_the_method": {"known_error": "Only two deep acceptors' levels were checked, which were 0.06 and 0.13 eV deeper than measured."}}, "run_times": {"this_property": ["Our DFT code, r²SCAN single point (20 atoms, 24 k-points): 10 s on 4 vCPUs (Intel Xeon).", "Our DFT code, HSE06 single point with band energies (20 atoms, 24 k-points, bands at 4 k-points): 93 s on 32 vCPUs (AMD EPYC).", "Our DFT code, r²SCAN single point with band energies (20 atoms, 40 k-points, bands at 4 k-points): 23 s on 4 vCPUs (AMD EPYC).", "Our DFT code, r²SCAN DFPT Γ-point phonons, permittivity and Born charges with their ground state (20 atoms, 40 k-points, further k-points of its own for the field's response): 43 s on 16 vCPUs (AMD EPYC).", "pydefect, finite-size charge corrections, 13 runs: 2 to 3 s each on 4 vCPUs, summing to 28 s.", "Its runs, timed or not, include those on the perfect crystal, and the semilocal search for the defect's structures."]}}